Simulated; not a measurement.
{"material": "monolayer arsenene on TiC(100)", "family": "contacts to monolayer semiconductors", "design": {"channel": "arsenene", "contact": "TiC", "face": null}, "system": "monolayer arsenene on TiC(100)", "channel": "arsenene", "contact": "TiC", "contact_structure": "rock salt", "contact_face": "(100)", "method": "One unstrained sheet on a slab of the contact, relaxed in r²SCAN+rVV10 by our DFT code, with 0.1 eV of Gaussian smearing, from a structure that the learned potential PET-MAD had chosen and relaxed. The free sheet's HSE06 band edges, with spin–orbit shifts from r²SCAN in VASP, are placed by the electrostatic potential at the sheet's innermost atoms. The values are the cells' weighted mean.", "check_against_measurements": {"summary": "Against published spectra of 18 monolayers on clean conductors (such as those of Bruix et al.), hole barriers were 0.20 eV off (root mean square, and 0.64 at worst), and the change from one channel to another 0.13 eV off, while three monolayer transistors' electron barriers (Xing et al. and Liu et al.) were 0.16 to 0.63 eV under the calculated ones. The change from one contact to another is much less sure: in those spectra it was 0.23 eV off, no better than predicting no change (0.20), and in devices, mostly of thicker flakes that were calculated as one sheet, it was 0.34 eV off against 0.42, a gain that rests on one laboratory's series, with only 5 of 14 large calculated changes measured at half their size or more. One more measured contact gave no result, as its relaxation didn't settle. A later comparison, with one spectrum each of MoSSe, WSSe, PtTe₂, phosphorene, arsenene and PbI₂ (such as that of Sakano et al.), was worse: their hole barriers were 0.38 eV off (0.73 for phosphorene), and a change of channel 0.41 eV, against 0.73 for predicting none. Beyond those, only the dichalcogenides of Mo and W, PtSe₂, InSe and GaSe were compared. The other properties, the metallic compounds and most of the other contacts weren't.", "properties": {"electron barrier": {"bar": "missed, with an error of 0.23 eV in a change of contact in spectra, against 0.20 for predicting no change, though it met the bar in devices and, over all the spectra, for a change of channel", "least_change_taken_as_resolved": "0.45 eV"}, "hole barrier": {"bar": "missed, with an error of 0.23 eV in a change of contact in spectra, against 0.20 for predicting no change, though it met the bar in devices and, over all the spectra, for a change of channel", "least_change_taken_as_resolved": "0.45 eV"}}, "failed": {"a barrier's change between two contacts, against spectra": "an error in a change of 0.23 eV, against a bar of 0.40 and 0.20 for predicting no change, though it beat that against devices"}}, "limits": "This is an ideal, clean and static contact to an undoped sheet, unlike a metal that is evaporated straight onto one. The free sheet's edges are moved rigidly, which leaves out the contact's screening of the gap and the mixing of their states. Barriers read from transistors can be far lower. Only pure Fe, Co and Ni have spin, and no charge density wave is looked for, though a contact's free top layer can relax into one. The sheet can shift one thin slab's work function by up to about 0.3 eV.", "caution": "Some of these results are doubtful; see the notes after them.", "definitions": "The electron barrier is the sheet's conduction edge less the Fermi level, and the hole barrier the Fermi level less its valence edge. The spacing is between the two facing planes of atoms. The work of separation parts the two without letting either relax.", "free_sheet": {"structure": "buckled honeycomb", "lattice_A": [3.559, 3.559], "ionisation_energy_eV": 5.683, "electron_affinity_eV": 3.578}, "values": {"electron_barrier_eV": 0.706, "hole_barrier_eV": 1.399, "work_function_of_slab_underside_eV": 4.595, "vacuum_level_change_on_adding_sheet_eV": -0.292, "rigid_work_of_separation_J_per_m2": 0.634, "spacing_between_outer_planes_A": 2.763}, "cells": [{"contact_thickness": "5 planes", "contact_strains": [0.0089, -0.0292], "area_A2": 54.86, "weight": 0.5, "values": {"electron_barrier_eV": 0.734, "hole_barrier_eV": 1.37, "work_function_of_slab_underside_eV": 4.618, "vacuum_level_change_on_adding_sheet_eV": -0.284, "rigid_work_of_separation_J_per_m2": 0.637, "spacing_between_outer_planes_A": 2.764}, "largest_force_eV_per_A": 0.006, "structure_from_learned_potential": {"cell_A": [[0.0, 6.165, 0.0], [-8.899, -3.083, 0.0], [0.0, 0.0, 26.84]], "symbols": ["As", "As", "As", "As", "As", "As", "As", "As", "As", "As", "Ti", "Ti", "Ti", "Ti", "Ti", "Ti", "C", "C", "C", "C", "C", "C", "Ti", "Ti", "Ti", "Ti", "Ti", "Ti", "C", "C", "C", "C", "C", "C", "Ti", "Ti", "Ti", "Ti", "Ti", "Ti", "C", "C", "C", "C", "C", "C", "Ti", "Ti", "Ti", "Ti", "Ti", "Ti", "C", "C", "C", "C", "C", "C", "Ti", "Ti", "Ti", "Ti", "Ti", "Ti", "C", "C", "C", "C", "C", "C"], "positions_A": [[-9.44, 3.124, 18.478], [-7.684, 4.153, 19.83], [-5.932, 3.181, 18.395], [-4.182, 4.155, 19.828], [-7.86, 6.16, 18.388], [-5.931, 7.203, 19.57], [-2.424, 3.125, 18.478], [-0.644, 4.169, 19.84], [-4.002, 6.161, 18.383], [-2.325, 7.251, 19.838], [-0.008, -0.001, 15.678], [-2.981, -0.004, 15.674], [-5.932, 0.002, 15.617], [0.016, 3.078, 15.674], [-2.957, 3.082, 15.678], [-5.932, 3.089, 15.669], [-7.41, -1.547, 15.72], [-1.484, 1.543, 15.744], [-4.456, 1.554, 15.727], [-7.408, 1.554, 15.727], [-1.482, 4.626, 15.744], [-4.454, 4.618, 15.72], [-7.416, 1.541, 13.539], [-1.483, 4.624, 13.539], [-4.449, 4.624, 13.539], [-7.416, -1.541, 13.539], [-1.483, 1.541, 13.539], [-4.449, 1.541, 13.539], [-5.932, 3.082, 13.562], [0.0, 0.0, 13.562], [-2.966, 0.0, 13.562], [-5.932, 0.0, 13.562], [0.0, 3.082, 13.562], [-2.966, 3.082, 13.562], [-5.932, 0.0, 11.372], [0.0, 3.082, 11.372], [-2.966, 3.082, 11.372], [-5.932, 3.082, 11.372], [0.0, 0.0, 11.372], [-2.966, 0.0, 11.372], [-4.449, 1.541, 11.371], [-7.416, 1.541, 11.371], [-1.483, 4.624, 11.371], [-4.449, -1.541, 11.371], [-7.416, -1.541, 11.371], [-1.483, 1.541, 11.371], [-4.449, -1.541, 9.209], [-7.416, -1.541, 9.209], [-1.483, 1.541, 9.209], [-4.449, 1.541, 9.209], [-7.416, 1.541, 9.209], [-1.483, 4.624, 9.209], [-2.966, 0.0, 9.195], [-5.932, 0.0, 9.195], [0.0, 3.082, 9.195], [-2.966, 3.082, 9.195], [-5.932, 3.082, 9.195], [0.0, 6.165, 9.195], [-2.966, 3.082, 7.105], [-5.932, 3.082, 7.105], [0.0, 0.0, 7.105], [-2.966, 0.0, 7.105], [-5.932, 0.0, 7.105], [0.0, 3.082, 7.105], [-1.483, 4.624, 7.0], [-4.449, -1.541, 7.0], [-7.416, -1.541, 7.0], [-1.483, 1.541, 7.0], [-4.449, 1.541, 7.0], [-7.416, 1.541, 7.0]]}, "structure_after_dft": {"cell_A": [[0.0, 6.165, 0.0], [-8.899, -3.083, 0.0], [0.0, 0.0, 26.84]], "symbols": ["As", "As", "As", "As", "As", "As", "As", "As", "As", "As", "Ti", "Ti", "Ti", "Ti", "Ti", "Ti", "C", "C", "C", "C", "C", "C", "Ti", "Ti", "Ti", "Ti", "Ti", "Ti", "C", "C", "C", "C", "C", "C", "Ti", "Ti", "Ti", "Ti", "Ti", "Ti", "C", "C", "C", "C", "C", "C", "Ti", "Ti", "Ti", "Ti", "Ti", "Ti", "C", "C", "C", "C", "C", "C", "Ti", "Ti", "Ti", "Ti", "Ti", "Ti", "C", "C", "C", "C", "C", "C"], "positions_A": [[-9.428, 3.102, 18.487], [-7.676, 4.116, 19.876], [-5.929, 3.142, 18.435], [-4.183, 4.117, 19.876], [-7.824, 6.133, 18.443], [-5.93, 7.185, 19.664], [-2.431, 3.101, 18.487], [-0.653, 4.142, 19.852], [-4.034, 6.133, 18.443], [-2.307, 7.224, 19.853], [-0.017, -0.003, 15.674], [-2.988, -0.004, 15.658], [-5.932, 0.001, 15.613], [0.022, 3.078, 15.658], [-2.949, 3.079, 15.674], [-5.933, 3.086, 15.67], [-7.411, -1.544, 15.724], [-1.486, 1.539, 15.74], [-4.455, 1.542, 15.732], [-7.41, 1.543, 15.732], [-1.48, 4.622, 15.739], [-4.453, 4.621, 15.724], [-7.416, 1.541, 13.526], [-1.483, 4.624, 13.526], [-4.449, 4.624, 13.526], [-7.416, -1.541, 13.526], [-1.483, 1.541, 13.526], [-4.449, 1.541, 13.526], [-5.932, 3.082, 13.552], [0.0, 0.0, 13.552], [-2.966, 0.0, 13.552], [-5.932, 0.0, 13.552], [0.0, 3.082, 13.552], [-2.966, 3.082, 13.552], [-5.932, 0.0, 11.37], [0.0, 3.082, 11.37], [-2.966, 3.082, 11.37], [-5.932, 3.082, 11.37], [0.0, 0.0, 11.37], [-2.966, 0.0, 11.37], [-4.449, 1.541, 11.366], [-7.416, 1.541, 11.366], [-1.483, 4.624, 11.366], [-4.449, -1.541, 11.366], [-7.416, -1.541, 11.366], [-1.483, 1.541, 11.366], [-4.449, -1.541, 9.216], [-7.416, -1.541, 9.216], [-1.483, 1.541, 9.216], [-4.449, 1.541, 9.216], [-7.416, 1.541, 9.216], [-1.483, 4.624, 9.216], [-2.966, 0.0, 9.183], [-5.932, 0.0, 9.183], [0.0, 3.082, 9.183], [-2.966, 3.082, 9.183], [-5.932, 3.082, 9.183], [0.0, 6.165, 9.183], [-2.966, 3.082, 7.097], [-5.932, 3.082, 7.097], [0.0, 0.0, 7.097], [-2.966, 0.0, 7.097], [-5.932, 0.0, 7.097], [0.0, 3.082, 7.097], [-1.483, 4.624, 6.989], [-4.449, -1.541, 6.989], [-7.416, -1.541, 6.989], [-1.483, 1.541, 6.989], [-4.449, 1.541, 6.989], [-7.416, 1.541, 6.989]]}}, {"contact_thickness": "6 planes", "contact_strains": [0.0089, -0.0292], "area_A2": 54.86, "weight": 0.5, "values": {"electron_barrier_eV": 0.677, "hole_barrier_eV": 1.428, "work_function_of_slab_underside_eV": 4.573, "vacuum_level_change_on_adding_sheet_eV": -0.3, "rigid_work_of_separation_J_per_m2": 0.632, "spacing_between_outer_planes_A": 2.761}, "largest_force_eV_per_A": 0.007, "structure_from_learned_potential": {"cell_A": [[0.0, 6.165, 0.0], [-8.899, -3.083, 0.0], [0.0, 0.0, 29.027]], "symbols": ["As", "As", "As", "As", "As", "As", "As", "As", "As", "As", "Ti", "Ti", "Ti", "Ti", "Ti", "Ti", "C", "C", "C", "C", "C", "C", "Ti", "Ti", "Ti", "Ti", "Ti", "Ti", "C", "C", "C", "C", "C", "C", "Ti", "Ti", "Ti", "Ti", "Ti", "Ti", "C", "C", "C", "C", "C", "C", "Ti", "Ti", "Ti", "Ti", "Ti", "Ti", "C", "C", "C", "C", "C", "C", "Ti", "Ti", "Ti", "Ti", "Ti", "Ti", "C", "C", "C", "C", "C", "C", "Ti", "Ti", "Ti", "Ti", "Ti", "Ti", "C", "C", "C", "C", "C", "C"], "positions_A": [[-12.899, 3.078, 20.568], [-11.223, 4.168, 22.024], [-9.438, 3.124, 20.664], [-7.683, 4.154, 22.015], [-11.321, 6.207, 20.665], [-9.541, 7.252, 22.027], [-5.931, 3.182, 20.58], [-4.181, 4.155, 22.013], [-7.859, 6.161, 20.574], [-5.929, 7.203, 21.755], [-0.008, -0.001, 17.863], [-2.98, -0.005, 17.86], [-5.932, 0.001, 17.803], [0.016, 3.078, 17.86], [-2.956, 3.082, 17.863], [-5.932, 3.089, 17.854], [-7.41, -1.547, 17.906], [-1.484, 1.543, 17.93], [-4.456, 1.554, 17.913], [-7.408, 1.554, 17.914], [-1.482, 4.626, 17.929], [-4.455, 4.618, 17.908], [-7.416, 1.541, 15.722], [-1.483, 4.624, 15.722], [-4.449, 4.624, 15.722], [-7.416, -1.541, 15.722], [-1.483, 1.541, 15.722], [-4.449, 1.541, 15.722], [-5.932, 3.082, 15.749], [0.0, 0.0, 15.749], [-2.966, 0.0, 15.749], [-5.932, 0.0, 15.749], [0.0, 3.082, 15.749], [-2.966, 3.082, 15.749], [-5.932, 0.0, 13.556], [0.0, 3.082, 13.556], [-2.966, 3.082, 13.556], [-5.932, 3.082, 13.556], [0.0, 0.0, 13.556], [-2.966, 0.0, 13.556], [-4.449, 1.541, 13.561], [-7.416, 1.541, 13.561], [-1.483, 4.624, 13.561], [-4.449, -1.541, 13.561], [-7.416, -1.541, 13.561], [-1.483, 1.541, 13.561], [-4.449, -1.541, 11.376], [-7.416, -1.541, 11.376], [-1.483, 1.541, 11.376], [-4.449, 1.541, 11.376], [-7.416, 1.541, 11.376], [-1.483, 4.624, 11.376], [-2.966, 0.0, 11.37], [-5.932, 0.0, 11.37], [0.0, 3.082, 11.37], [-2.966, 3.082, 11.37], [-5.932, 3.082, 11.37], [0.0, 6.165, 11.37], [-2.966, 3.082, 9.212], [-5.932, 3.082, 9.212], [0.0, 0.0, 9.212], [-2.966, 0.0, 9.212], [-5.932, 0.0, 9.212], [0.0, 3.082, 9.212], [-1.483, 4.624, 9.194], [-4.449, -1.541, 9.194], [-7.416, -1.541, 9.194], [-1.483, 1.541, 9.194], [-4.449, 1.541, 9.194], [-7.416, 1.541, 9.194], [-1.483, 1.541, 7.105], [-4.449, 1.541, 7.105], [-7.416, 1.541, 7.105], [-1.483, 4.624, 7.105], [-4.449, -1.541, 7.105], [-7.416, -1.541, 7.105], [0.0, 3.082, 7.0], [-2.966, 3.082, 7.0], [-5.932, 3.082, 7.0], [0.0, 0.0, 7.0], [-2.966, 0.0, 7.0], [-5.932, 0.0, 7.0]]}, "structure_after_dft": {"cell_A": [[0.0, 6.165, 0.0], [-8.899, -3.083, 0.0], [0.0, 0.0, 29.027]], "symbols": ["As", "As", "As", "As", "As", "As", "As", "As", "As", "As", "Ti", "Ti", "Ti", "Ti", "Ti", "Ti", "C", "C", "C", "C", "C", "C", "Ti", "Ti", "Ti", "Ti", "Ti", "Ti", "C", "C", "C", "C", "C", "C", "Ti", "Ti", "Ti", "Ti", "Ti", "Ti", "C", "C", "C", "C", "C", "C", "Ti", "Ti", "Ti", "Ti", "Ti", "Ti", "C", "C", "C", "C", "C", "C", "Ti", "Ti", "Ti", "Ti", "Ti", "Ti", "C", "C", "C", "C", "C", "C", "Ti", "Ti", "Ti", "Ti", "Ti", "Ti", "C", "C", "C", "C", "C", "C"], "positions_A": [[-12.931, 3.049, 20.617], [-11.207, 4.14, 22.029], [-9.429, 3.1, 20.663], [-7.676, 4.115, 22.051], [-11.328, 6.182, 20.663], [-9.55, 7.223, 22.028], [-5.93, 3.14, 20.611], [-4.183, 4.116, 22.051], [-7.825, 6.132, 20.617], [-5.929, 7.182, 21.838], [-0.017, -0.003, 17.852], [-2.988, -0.004, 17.836], [-5.932, 0.001, 17.791], [0.022, 3.077, 17.836], [-2.949, 3.079, 17.852], [-5.932, 3.086, 17.849], [-7.411, -1.543, 17.903], [-1.486, 1.54, 17.919], [-4.455, 1.543, 17.91], [-7.41, 1.543, 17.911], [-1.48, 4.622, 17.918], [-4.453, 4.622, 17.904], [-7.416, 1.541, 15.702], [-1.483, 4.624, 15.702], [-4.449, 4.624, 15.702], [-7.416, -1.541, 15.702], [-1.483, 1.541, 15.702], [-4.449, 1.541, 15.702], [-5.932, 3.082, 15.73], [0.0, 0.0, 15.73], [-2.966, 0.0, 15.73], [-5.932, 0.0, 15.73], [0.0, 3.082, 15.73], [-2.966, 3.082, 15.73], [-5.932, 0.0, 13.545], [0.0, 3.082, 13.545], [-2.966, 3.082, 13.545], [-5.932, 3.082, 13.545], [0.0, 0.0, 13.545], [-2.966, 0.0, 13.545], [-4.449, 1.541, 13.554], [-7.416, 1.541, 13.554], [-1.483, 4.624, 13.554], [-4.449, -1.541, 13.554], [-7.416, -1.541, 13.554], [-1.483, 1.541, 13.554], [-4.449, -1.541, 11.384], [-7.416, -1.541, 11.384], [-1.483, 1.541, 11.384], [-4.449, 1.541, 11.384], [-7.416, 1.541, 11.384], [-1.483, 4.624, 11.384], [-2.966, 0.0, 11.37], [-5.932, 0.0, 11.37], [0.0, 3.082, 11.37], [-2.966, 3.082, 11.37], [-5.932, 3.082, 11.37], [0.0, 6.165, 11.37], [-2.966, 3.082, 9.23], [-5.932, 3.082, 9.23], [0.0, 0.0, 9.23], [-2.966, 0.0, 9.23], [-5.932, 0.0, 9.23], [0.0, 3.082, 9.23], [-1.483, 4.624, 9.196], [-4.449, -1.541, 9.196], [-7.416, -1.541, 9.196], [-1.483, 1.541, 9.196], [-4.449, 1.541, 9.196], [-7.416, 1.541, 9.196], [-1.483, 1.541, 7.11], [-4.449, 1.541, 7.11], [-7.416, 1.541, 7.11], [-1.483, 4.624, 7.11], [-4.449, -1.541, 7.11], [-7.416, -1.541, 7.11], [0.0, 3.082, 7.001], [-2.966, 3.082, 7.001], [-5.932, 3.082, 7.001], [0.0, 0.0, 7.001], [-2.966, 0.0, 7.001], [-5.932, 0.0, 7.001]]}}], "notes_on_the_results": {"notes": ["some of the sheet's atoms lie about a bond's length from the contact's, so mixed states may lie in its gap"]}, "run_times": ["starting structure from the learned potential PET-MAD, 2 runs (70 to 82 atoms): 36 to 41 s each on 16 vCPUs (AMD EPYC).", "r²SCAN+rVV10 relaxation in our DFT code, 2 runs (70 to 82 atoms): 168 to 252 s each on 16 vCPUs (AMD EPYC).", "r²SCAN+rVV10 single point in our DFT code, 2 runs (70 to 82 atoms): 151 to 164 s each on 60 vCPUs (Intel Xeon).", "r²SCAN+rVV10 single points on the whole and its two parts in our DFT code, 2 runs (70 to 82 atoms): 98 to 245 s each on 16 vCPUs (AMD EPYC, Intel Xeon)."]}